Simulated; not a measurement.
{"formula": "Mo6Cr7", "space_group": "R-3m", "property": "electric field gradients and quadrupole couplings", "method": {"name": "r²SCAN", "program": "dft", "known_error": "In our tests on 74 crystals, 83 quadrupole couplings of various elements lay typically 10% from the measured ones, and within 25% four times in five, though small ones can be far off."}, "notes": ["The gradients are for atoms at rest. Vzz is the tensor's principal value of largest size. A coupling is the size of eQVzz/h, for the isotope's tabulated quadrupole moment Q (Stone, IAEA, INDC(NDS)-0833, 2021). A site's number counts its element's sites in the structure's order.", "The remaining notes are on the crystal's structure and ground state.", "r²SCAN puts the magnetic metals Cr, Fe and Co too low in energy beside many of their compounds, so one that has been made can seem unstable, most of all where that element is among its competing phases."], "caution": "Some of these results are doubtful; see the notes after them.", "structure": {"cell": {"a": 4.804, "c": 26.286}, "sites": [["Mo", "6c", 0, 0, 0.1682], ["Mo", "6c", 0, 0, 0.3513], ["Mo", "6c", 0, 0, 0.453], ["Cr", "3a", 0, 0, 0], ["Cr", "18h", 0.1656, 0.8344, 0.7416]], "relaxed_in": "r²SCAN", "starting_structure": "a calculated one from the Open Quantum Materials Database"}, "values": {"sites": {"Mo1": {"Vzz_1e21_V_per_m2": -2.32, "asymmetry": 0.0, "isotope": "95Mo", "quadrupole_coupling_size_MHz": 1.23, "highest_NQR_line_MHz": 0.369}, "Mo2": {"Vzz_1e21_V_per_m2": 0.98, "asymmetry": 0.0, "isotope": "95Mo", "quadrupole_coupling_size_MHz": 0.522, "highest_NQR_line_MHz": 0.157}, "Mo3": {"Vzz_1e21_V_per_m2": 6.92, "asymmetry": 0.0, "isotope": "95Mo", "quadrupole_coupling_size_MHz": 3.68, "highest_NQR_line_MHz": 1.1}, "Cr1": {"Vzz_1e21_V_per_m2": -3.43, "asymmetry": 0.0, "Vzz_axis": "along c", "isotope": "53Cr", "quadrupole_coupling_size_MHz": 12.4, "highest_NQR_line_MHz": 6.22}, "Cr2": {"Vzz_1e21_V_per_m2": 1.42, "asymmetry": 0.31, "Vzz_axis": "at 66° to its shortest bond (to Cr)", "isotope": "53Cr", "quadrupole_coupling_size_MHz": 5.13, "highest_NQR_line_MHz": 2.61}}}, "ground_state": {"method": "r²SCAN", "program": "dft", "energy_above_hull_meV_per_atom": 265, "magnetic_order": "none"}, "notes_on_the_results": {"notes": ["By Löwdin's projections, Cr1's d orbitals hold 5.21 electrons, and dxy + dx²−y² − (dxz + dyz)/2 − dz² is −0.16, with z along the axis of Vzz; Cr2's d orbitals hold 5.20 electrons, and dxy + dx²−y² − (dxz + dyz)/2 − dz² is +0.06, with z along the axis of Vzz. These counts move charge from anions to cations, so they compare only between sites with like neighbours, and to about 0.03 electron. A positive imbalance makes Vzz more positive, but uneven p orbitals, which aren't counted, often outweigh it.", "At Mo1, Mo2 and Mo3, a coarser mesh of k-points may change the gradient by up to a quarter, or by 0.04 × 10²¹ V/m² where it is small."]}, "run_times": {"this_property": ["r²SCAN single point with electric field gradients (13 atoms, 1,323 k-points): 11 s on 16 vCPUs (AMD EPYC).", "r²SCAN single point with electric field gradients (13 atoms, 500 k-points): 19 s on 4 vCPUs (AMD EPYC).", "r²SCAN single point (13 atoms, 500 k-points): 17 s on 4 vCPUs (AMD EPYC).", "Together these used 5.3 vCPU-minutes."]}}